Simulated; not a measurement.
{"formula": "MgGa2O4", "space_group": "Fd-3m", "property": "refractive index and optical absorption", "method": {"name": "r²SCAN by independent particles, moved to HSE06's gap, without excitons, local fields, phonons or spin–orbit coupling", "program": "dft", "known_error": "In our tests on 54 crystals with direct gaps over 1.2 eV, it missed the refractive index measured below the gap by 3% on average, while Abbe numbers were about a quarter too high, and absorption near the edge was often only half the measured."}, "notes": ["The remaining notes are on the crystal's structure and ground state.", "The gap in r²SCAN is typically 20 to 30% too narrow, by our tests."], "caution": "The crystal's structure or ground state is in some doubt; see the notes after the results.", "structure": {"origin_choice": 2, "cell": {"a": 8.339}, "sites": [["Mg", "8a", 0.125, 0.125, 0.125], ["Ga", "16d", 0.5, 0.5, 0.5], ["O", "32e", 0.2613, 0.2613, 0.2613]], "relaxed_in": "r²SCAN", "starting_structure": "a calculated one from the Open Quantum Materials Database"}, "values": {"refractive_index_at_long_wavelengths": 1.8, "electronic_permittivity": 3.25, "refractive_index_at_589_nm": 1.83, "abbe_number": 53, "onset_of_direct_absorption_at_1_per_μm_eV": 5.58, "onset_above_band_gap_eV": 0.44, "onset_of_direct_absorption_at_10_per_μm_eV": 6.01, "direct_absorption_at_589_nm_per_μm": 0, "efficiency_of_an_ideal_solar_cell_0.5_μm_thick_by_direct_absorption_percent": 0.0}, "measured": ["Measured: refractive index 2 (spinel, single crystal, at 300 nm, ellipsometry).", "Measured: refractive index 1.88 (spinel, single crystal, at 600 nm, ellipsometry)."], "ground_state": {"method": "r²SCAN", "program": "dft", "energy_above_hull_meV_per_atom": 20, "magnetic_order": "none"}, "notes_on_the_results": {"notes": ["Every transition is moved up by 1.03 eV, which makes the least direct gap 5.14 eV, as in HSE06. That is also its band gap.", "The transition across r²SCAN's least direct gap, at Γ, is forbidden or nearly so: its Kane energy 2|p|²/m is under 0.01 eV. The first transition at that point whose mean Kane energy is 1 eV or more lies 0.46 eV higher.", "Direct absorption that is under 1 per μm, but can still matter in a thick piece, begins at the least direct gap of 5.14 eV.", "Up to 12 eV, the mean ε₂, smoothed, has a peak of 5.2 at 10.4 eV.", "The onsets share the error of HSE06's gap. In our tests on crystals other than halides to which it gave 4 to 6 eV, HSE06 missed 14 measured band gaps by 0.4 eV on average, nearly always too narrow, and 28 edges of absorption by as much, either way.", "The remaining notes are on the crystal's structure and ground state.", "The crystal lies 20 meV per atom above another structure of this formula, one from OQMD in space group P4_122."]}, "run_times": {"this_property": ["HSE06 single point with band energies (14 atoms, 4×4×4 k-mesh, bands at 2 k-points): 13 s on 16 vCPUs (AMD EPYC).", "r²SCAN single point with independent-particle optics, 2 runs (14 atoms, 5×5×5 k-mesh): 6 s (1 k-point for the optics, 23 empty bands) and 38 s (36 empty bands) on 4 vCPUs (AMD EPYC).", "Together these used 6.4 vCPU-minutes."]}}